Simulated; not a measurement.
{"formula": "Na2NbI6", "space_group": "R-3", "property": "a calculation that gave no result", "of": {"calculation": "magnetocrystalline anisotropy", "settings": {"functional": "r2SCAN", "self-consistent": false}}, "method": {"name": "magnetocrystalline anisotropy, for the crystal as relaxed in r²SCAN+rVV10", "program": "dft"}, "notes": ["The remaining notes are on the crystal's structure and ground state.", "Without a U, the gap in r²SCAN+rVV10 of a compound with moments on an open d shell can be several times too narrow.", "r²SCAN+rVV10 can choose the wrong magnetic order, or give one to a crystal that really has none."], "caution": "The crystal's structure or ground state is in some doubt; see the notes after the results.", "structure": {"cell": {"a": 7.563, "c": 19.899}, "sites": [["Na", "6c", 0, 0, 0.3251], ["Nb", "3a", 0, 0, 0], ["I", "18f", 0.0167, 0.3085, 0.0842]], "relaxed_in": "r²SCAN+rVV10", "starting_structure": "a calculated one, made by putting other elements into a structure from the Materials Project or the Crystallography Open Database and relaxing it with the learned potential PET-OMat"}, "ground_state": {"method": "r²SCAN+rVV10", "program": "dft", "energy_above_hull_meV_per_atom": 35, "magnetic_order": "ferromagnetic", "kind_of_order_is_decided_in_this_method": false}, "notes_on_the_results": {"notes": ["The anisotropy is not settled, since second variation couldn't be solved, and self-consistent runs alone aren't made for an order of so low a symmetry. The finest k-mesh has 48 points, with a smearing of 0.05 eV.", "The remaining notes are on the crystal's structure and ground state.", "The magnetic order is undecided, since the lowest states are too close to rank with confidence.", "A distortion to a lower symmetry strains the crystal by up to 0.5% and shifts atoms by up to 0.02 Å, which is averaged out in the structure that is given."]}, "run_times": {"this_calculation": ["r²SCAN single point with force-theorem magnetic anisotropy, stopped by an error (9 atoms, 48 k-points, spin-polarised): 68 s on 16 vCPUs (Intel Xeon).", "r²SCAN single point (9 atoms, 48 k-points, spin-polarised): 3.3 min on 4 vCPUs (Intel Xeon).", "pymatgen, Ewald sums of magnetic dipoles: 1 s on 4 vCPUs (AMD EPYC).", "Together these used 31 vCPU-minutes."]}}